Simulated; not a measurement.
{"subject": "Segregation of P in place of Si to the coincidence interface of C54 TiSi2(001) with two sheets of graphene", "series": ["Guests in place of Si at the coincidence interface of C54 TiSi2(001) with two sheets of graphene, in which the guest changes", "P in place of Si at the interfaces of TiSi2 (C54), in which the other material or the faces that meet changes"], "method": "Plane-wave PAW r²SCAN+rVV10, at a cutoff of 390 eV, with no spin–orbit coupling, zero-point energy or entropy. The periodic cell has 111 sites and one guest for every 0.59 nm² of the interface, 8.2 Å from its images. Its size is fixed, and its second interface, whose atoms are held, is 16.0 Å away across the TiSi2. The learned potential PET-MAD proposed forms at the interface from 84 starts. r²SCAN+rVV10 relaxed 7 of those forms, mostly the likeliest to be lowest. The perfect crystal, in a cell of 96 sites, was searched likewise. Throughout, the perfect crystal included, the guest replaces one Si atom. It may prefer another sort of site, which isn't compared here. A guest beside a vacancy wasn't tried, and a large one may lie lower there. Nor was it tried on the sites of the C or inside that, where it may lie lower. Relaxations ran to 0.015 eV/Å, looser than the program's default, on 6 k-points with a Gaussian smearing of 0.25 eV. Each energy is a single point on 41 k-points, at a smearing of 0.15 eV, with a search for lower electronic states, extrapolated to no smearing. In those the program solves a few k-points and interpolates to the rest, which isn't its default, and the search's trials take a coarser mesh. The other cells' meshes are about as dense. The other methods are such single points on r²SCAN+rVV10's lowest structures, scaled to their own volume of TiSi2: rev-vdW-DF2 (390 eV, lengths × 1.0059) and RPBE+D4 (390 eV, lengths × 0.9936). Neighbours are an element's atoms up to 1.25 times as far as its nearest. A segregation energy is a form's energy less that of the guest's lowest form in the perfect crystal, so a negative one means that the interface binds it. Whether the guest would dissolve or precipitate isn't tested.", "known_errors": "In our tests on 6 cases at interfaces, twice the area moved the lowest segregation energy by 0.04 eV on average (8% of the mean size, and at most 0.11 eV), and the change in the work of separation by 0.07 eV on average (8% of the mean size, and at most 0.18 eV). Harder searches on other potentials found a form over 0.05 eV lower, in the bulk or at the interface, in none of 20 random cases, and on the faces in 4 of 20. None of those tests had a compound wire or SiO2. ", "lab_check": "Too few measurements could be compared to pass or fail our segregation energies at interfaces. Against the only one, a loosely measured enthalpy at Al's interface with Al₂O₃, r²SCAN bound the guest too weakly, by 57% of the measured size.", "clean_interface": {"method": "r²SCAN+rVV10", "surface_cells_of_wire_and_partner": [1, 4], "angle_between_their_shortest_lattice_vectors_deg": 0.1, "wire_strain_percent": 0, "partner_principal_strains_percent": [-2.8, -3.4], "wire_thickness_A": 16.0, "partner_thickness_A": 6.6, "wire_atoms_in_a_full_layer": 9, "wire_atoms_added_at_the_interface": 0, "wires_outer_layers": [{"atoms": 1, "spacing_from_the_partners_first_layer_A": 2.15}, {"atoms": 8, "spacing_from_the_partners_first_layer_A": 3.26}], "pairs_across_the_interface": {"Si-C": {"shortest_A": 3.19}, "Ti-C": {"shortest_A": 2.44, "within_2.83_A": {"pairs_per_nm2": 10.2, "mean_A": 2.48}}}, "parted_face": "The faces keep the interface's own arrangement or number of atoms, so they aren't both perfect.", "work_of_adhesion_against_a_perfect_face_J_m2": 0.44, "work_of_parting_one_layer_within_the_wire_J_m2": 3.76, "found_by": "learned potentials' searches over translations and the number of the wire's formula units, with the lowest forms relaxed in r²SCAN+rVV10. The orientation and termination were chosen, and the interface was kept sharp.", "antisites": "The clean interface already has Si on a site of the crystal's Ti (2.0 Å from the plane). Sites here are named by their atoms in the clean cell. So a guest or vacancy in such an atom's place is really on the other sublattice, and its binding includes that antisite's removal, while the other element in its place restores the crystal's order."}, "in_the_perfect_crystal": [{"form": "in place of Si", "r²SCAN+rVV10": {"site_without_the_guest": {"neighbours": "5 Si at a mean 2.65 Å and 5 Ti at a mean 2.66 Å", "Voronoi_volume_A3": 13.9}, "guest_to_neighbours_A": {"Ti": [2.5, 2.5, 2.68, 2.68, 2.76], "Si": [2.53, 2.53, 2.65, 2.87, 2.87]}, "guest_Voronoi_volume_A3": 13.8, "largest_move_of_the_host_A": 0.07, "guest_Bader_charge_e": -1.16}}], "at_the_interface": [{"form": "in place of Si, 1.6 Å from the plane (the roomiest site)", "such_places_per_nm2": 1.7, "r²SCAN+rVV10": {"site_without_the_guest": {"neighbours": "5 Si at a mean 2.84 Å, 3 Ti at a mean 2.59 Å and 9 C at a mean 3.70 Å", "Voronoi_volume_A3": 18.5}, "guest_off_that_site_A": 0.4, "guest_to_neighbours_A": {"Si": [2.3], "Ti": [2.42, 2.46, 2.49]}, "guest_Voronoi_volume_A3": 18.6, "largest_move_of_the_host_A": 0.16, "guest_Bader_charge_e": -1.23, "segregation_energy_eV": -0.68}}, {"form": "in place of Si, 1.7 Å from the plane", "such_places_per_nm2": 1.7, "r²SCAN+rVV10": {"site_without_the_guest": {"neighbours": "4 Si at a mean 2.68 Å and 3 Ti at a mean 2.58 Å", "Voronoi_volume_A3": 17.4}, "guest_to_neighbours_A": {"Si": [2.41, 2.44], "Ti": [2.44, 2.48, 2.56]}, "guest_Voronoi_volume_A3": 17.3, "largest_move_of_the_host_A": 0.12, "guest_Bader_charge_e": -1.17, "segregation_energy_eV": -0.3}}, {"form": "in place of Si, 1.9 Å from the plane", "such_places_per_nm2": 1.7, "r²SCAN+rVV10": {"site_without_the_guest": {"neighbours": "2 Si at a mean 2.37 Å and 5 Ti at a mean 2.68 Å", "Voronoi_volume_A3": 17.4}, "guest_to_neighbours_A": {"Si": [2.32, 2.34], "Ti": [2.46, 2.47, 2.49, 2.83, 2.87]}, "guest_Voronoi_volume_A3": 16.9, "largest_move_of_the_host_A": 0.09, "guest_Bader_charge_e": -1.63, "segregation_energy_eV": -0.24}}, {"form": "in place of Si, 3.8 Å from the plane", "such_places_per_nm2": 1.7, "r²SCAN+rVV10": {"site_without_the_guest": {"neighbours": "5 Si at a mean 2.66 Å and 5 Ti at a mean 2.65 Å", "Voronoi_volume_A3": 14.0}, "guest_to_neighbours_A": {"Si": [2.39, 2.46, 2.83, 2.85, 2.96], "Ti": [2.46, 2.5, 2.61, 2.7, 2.72]}, "guest_Voronoi_volume_A3": 13.8, "largest_move_of_the_host_A": 0.13, "guest_Bader_charge_e": -1.29, "segregation_energy_eV": 0.1}}, {"form": "in place of Si, 3.7 Å from the plane", "such_places_per_nm2": 1.7, "r²SCAN+rVV10": {"site_without_the_guest": {"neighbours": "6 Si at a mean 2.69 Å and 5 Ti at a mean 2.68 Å", "Voronoi_volume_A3": 13.7}, "guest_to_neighbours_A": {"Ti": [2.43, 2.48, 2.64, 2.73, 2.81], "Si": [2.51, 2.57, 2.58, 2.79, 2.88, 3.14]}, "guest_Voronoi_volume_A3": 13.6, "largest_move_of_the_host_A": 0.15, "guest_Bader_charge_e": -1.12, "segregation_energy_eV": 0.15}}, {"form": "in place of Si, 3.8 Å from the plane", "such_places_per_nm2": 1.7, "r²SCAN+rVV10": {"site_without_the_guest": {"neighbours": "5 Si at a mean 2.55 Å and 4 Ti at a mean 2.67 Å", "Voronoi_volume_A3": 13.7}, "guest_to_neighbours_A": {"Si": [2.33, 2.47, 2.58, 2.68, 2.82], "Ti": [2.43, 2.53, 2.73, 2.82]}, "guest_Voronoi_volume_A3": 13.5, "largest_move_of_the_host_A": 0.12, "guest_Bader_charge_e": -1.29, "segregation_energy_eV": 0.16}}, {"form": "in place of Si, 3.8 Å from the plane (the tightest site)", "such_places_per_nm2": 1.7, "r²SCAN+rVV10": {"site_without_the_guest": {"neighbours": "5 Si at a mean 2.58 Å and 5 Ti at a mean 2.68 Å", "Voronoi_volume_A3": 13.5}, "guest_to_neighbours_A": {"Si": [2.39, 2.57, 2.59, 2.77, 2.8], "Ti": [2.46, 2.47, 2.67, 2.73, 2.79]}, "guest_Voronoi_volume_A3": 13.4, "largest_move_of_the_host_A": 0.13, "guest_Bader_charge_e": -1.21, "segregation_energy_eV": 0.17}}], "lowest_form": {"segregation_energy_eV": {"r²SCAN+rVV10": -0.68, "rev-vdW-DF2": -0.56, "RPBE+D4": -0.44}, "agreement": "The methods agree on the sign. In r²SCAN+rVV10, rev-vdW-DF2 and RPBE+D4 the interface binds the guest. They span 0.24 eV, or 35% of the largest."}, "cohesion": {"method": "The cell is parted between its two materials by 13 Å of vacuum, with a dipole correction, and relaxed. The change in the work of separation is the guest's energy on the faces less that in its lowest form at the interface (Rice and Wang's measure), so a positive one strengthens it and a negative one embrittles it. This is ideal brittle parting, with no plasticity, and it matters only as far as the guest gathers there. r²SCAN+rVV10 relaxed 3 of the potential's forms on the faces. The two materials stay joined at the cell's second interface.", "lab_check": "This sort missed its lab check, of the sign of a guest's effect on adhesion. With the guest in the lowest form that counted on either face, r²SCAN (in some cases r²SCAN+rVV10) had the right sign in 12 of 13 cases where it lowers a measured adhesion, and in 6 of 11 where it raises one (3 of 11 before we found values on oxides' faces unsound, and stopped counting them). With the guest kept on the wire's face those were 9 of 13 and 9 of 11. Most of the measurements are loose, and a bare face can be far more reactive than a real one.", "doubts": ["Some of these results are doubtful; see the notes after them."], "with_the_guest_on_the_face_of_the_wire": {"form": "in place of Si, 0.1 Å beyond the outermost plane of the face of TiSi2", "r²SCAN+rVV10": {"site_without_the_guest": {"neighbours": "3 Si at a mean 2.78 Å and 4 Ti at a mean 2.63 Å"}, "guest_off_that_site_A": 0.32, "guest_to_neighbours_A": {"Si": [2.3], "Ti": [2.5, 2.51, 2.51, 2.66]}, "largest_move_of_the_host_A": 0.24, "guest_Bader_charge_e": -1.41, "change_in_work_function_eV": -0.08, "segregation_energy_eV": -0.53}, "change_in_work_of_separation_eV_per_guest": {"r²SCAN+rVV10": 0.15, "rev-vdW-DF2": 0.11, "RPBE+D4": 0.07}, "at_this_coverage": {"r²SCAN+rVV10": {"J_m2": 0.04, "percent_of_the_clean_work": 7.3}}, "agreement": "The methods agree on the sign. In r²SCAN+rVV10, rev-vdW-DF2 and RPBE+D4 it raises the work of this parting, which may not be the easiest. They span 0.08 eV, or 53% of the largest."}, "with_the_guest_on_the_face_of_the_other_material": "No form there counted, so there's no value, though that parting may be the easier one.", "notes_on_the_results": {"doubts": ["So its faces are metastable, and the value of a guest that disturbs them is unsure by up to about 0.4 eV."]}}, "structure": {"about": "The lowest form at the interface, relaxed in r²SCAN+rVV10, in Å, from the guest outwards. The interface is normal to z.", "cell": [[7.103, 4.125, 0.0], [-7.145, 4.125, 0.0], [0.772, -0.391, 22.646]], "atoms": "P 0.00 0.00 0.00; Si 0.14 2.29 -0.17; Ti -2.23 0.91 -0.23; Ti 2.35 0.71 -0.21; Ti 0.09 0.81 -2.36; Si 0.20 -1.81 -2.41; C 0.89 0.37 3.07; Si 2.61 -1.92 -0.12; C -0.30 1.06 3.12; Si -2.25 -0.46 -2.41; Si 0.12 -3.32 -0.61; C 0.90 -1.00 3.14; Si 2.45 -0.67 -2.32; C -1.48 0.37 3.10; C -1.48 -1.01 3.09; C -0.29 -1.69 3.15; Si -3.38 -1.33 -0.57; C 2.07 1.05 2.86; C -0.31 2.43 3.05; Si 2.39 2.09 -2.40; Si -2.30 2.22 -2.39; C 2.09 -1.68 3.05; C -2.66 1.06 2.99; Si 0.02 3.40 -2.43; C 2.07 2.43 2.79; C -2.65 -1.70 2.92; C -0.28 -3.06 3.09; C 0.87 3.12 2.92; C 3.26 0.37 2.88; C 3.27 -1.00 2.99; C -1.50 3.12 3.06; Si 1.33 0.12 -4.50; C -2.68 2.43 3.03; Ti -1.09 -1.26 -4.49; Si 4.76 -0.72 -0.28; C -3.85 0.37 2.88; Si -1.14 1.47 -4.50; C -3.84 -1.01 2.83; Ti -5.12 -0.16 0.85; Ti -4.69 0.75 -2.30; Si 1.25 -2.67 -4.48; Ti 4.85 0.84 -2.24; C 4.46 1.06 2.92; Ti 1.27 2.86 -4.51; Si -3.48 0.13 -4.48; Si 3.63 1.46 -4.44; Ti 3.64 -1.27 -4.50; C -5.05 1.06 2.96; C -0.30 -0.29 6.35; C 5.64 0.37 3.04; C -0.31 1.09 6.33; C 0.89 -0.98 6.34; C -1.49 -0.98 6.32; C 0.87 1.77 6.30; C 2.07 -0.29 6.29; C 2.07 1.09 6.27; Si -1.06 0.13 -6.62; C -1.50 1.77 6.32; C 0.90 -2.35 6.32; C -2.68 -0.29 6.26; Ti 1.28 -1.27 -6.62; Si 1.23 1.45 -6.61; C -1.48 -2.35 6.32; C -2.68 1.09 6.28; C -6.24 0.37 2.99; C -0.29 -3.04 6.34; C 0.87 3.15 6.29; C 3.26 -0.98 6.28; Si -1.12 -2.66 -6.61; C 3.25 1.77 6.24; C 2.09 -3.04 6.26; Ti -1.11 2.87 -6.61; C -3.86 -0.98 6.23; C 3.27 -2.35 6.26; Si 6.03 0.15 -4.47; Ti -3.47 -1.27 -6.60; Si 3.68 0.13 -6.61; Si -3.51 1.47 -6.61; C 4.45 -0.29 6.29; C 4.44 1.09 6.28; C -5.05 -0.29 6.25; C 5.64 -0.98 6.32; Si 0.05 -0.58 -8.74; Si -5.81 0.13 -6.62; Si 0.12 2.18 -8.73; Ti -2.29 0.80 -8.73; Ti 2.46 0.80 -8.73; Si -2.24 -1.94 -8.73; Si 2.51 -1.95 -8.73; C 6.82 -0.29 6.32; Ti 0.11 -3.33 -8.73; Si -0.46 1.14 9.69; Ti -0.31 -1.65 9.63; Si -4.69 -0.59 -8.73; Si 2.18 -0.32 9.69; Si 4.80 -0.58 -8.73; Si -2.59 -0.31 9.68; Ti 2.04 2.47 9.64; Si 1.96 -2.99 9.68; Si 4.30 1.15 9.68; Ti 4.44 -1.65 9.64; Ti 0.09 0.80 -10.90; Si 0.12 -1.94 -10.86; Si -2.30 -0.59 -10.86; Si 2.46 -0.60 -10.85; Si -2.28 2.20 -10.85; Si 2.47 2.19 -10.85; Si 0.06 3.53 -10.85; Ti -4.66 0.80 -10.89; Si 6.93 -0.32 9.69; Ti 4.84 0.80 -10.90"}, "run_times": ["r²SCAN+rVV10 stresses of the perfect crystal, for its lattice, in the DFT code (6 atoms): 131 s on 16 vCPUs (AMD EPYC).", "relaxations with the learned potential PET-MAD, which propose the guest's sites, 3 runs (96 to 111 atoms): 46 to 311 s each on 16 vCPUs (AMD EPYC, Intel Xeon).", "r²SCAN+rVV10 relaxation, 16 runs (96 to 111 atoms): 55 to 2,579 s each on 8 vCPUs (AMD EPYC, Intel Xeon).", "r²SCAN+rVV10 single point, with a search for lower electronic states, in the DFT code, 13 runs (96 to 111 atoms): 323 to 4,792 s each on 8 vCPUs (AMD EPYC, Intel Xeon).", "rev-vdW-DF2 stresses of the perfect crystal, for its lattice, in the DFT code (6 atoms): 64 s on 16 vCPUs (AMD EPYC).", "rev-vdW-DF2 single point, with a search for lower electronic states, in the DFT code, 7 runs (96 to 111 atoms): 214 to 915 s each on 8 vCPUs (AMD EPYC, Intel Xeon).", "RPBE+D4 stresses of the perfect crystal, for its lattice, in the DFT code (6 atoms): 67 s on 16 vCPUs (AMD EPYC).", "RPBE+D4 single point, with a search for lower electronic states, in the DFT code, 7 runs (96 to 111 atoms): 223 to 784 s each on 8 vCPUs (AMD EPYC, Intel Xeon)."]}